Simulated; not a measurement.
{"formula": "HfZrS4", "space_group": "C2/m", "property": "dielectric response", "method": {"name": "r²SCAN perturbation theory for the field, and r²SCAN+rVV10 finite displacements for the vibrations, at 0 K", "program": "dft"}, "notes": ["In our tests on crystals that have gaps under 1.5 eV and no Pb or Bi, the electronic permittivity was up to 40% off.", "The indices and the reflectance, at normal incidence, hold well below the gap and above the vibrations, and the polarisability is by Clausius and Mossotti's relation. A single permittivity is a mean over directions, and the single index and the reflectance follow from the mean electronic permittivity. The principal indices are listed lowest first, and the birefringence is their spread.", "Tensors have x along a and y in the plane of a and b, and a Born tensor is that of the atom at its site's listed position, with a row for each direction of the field. An element's sites are numbered in the structure's order.", "The listed frequencies are harmonic, at Γ and transverse, with each degenerate set given once. Stability away from Γ wasn't calculated.", "The values leave out spin–orbit coupling.", "The remaining notes are on the crystal's structure and ground state.", "The gap in r²SCAN+rVV10 is typically 20 to 30% too narrow, by our tests."], "caution": "Some of these results are doubtful; see the notes after them.", "structure": {"cell": {"a": 12.184, "b": 3.655, "c": 6.333, "beta": 99.98}, "sites": [["Hf", "2a", 0, 0, 0], ["Zr", "2d", 0, 0.5, 0.5], ["S", "4i", 0.1201, 0, 0.3706], ["S", "4i", 0.3804, 0, 0.1241]], "relaxed_in": "r²SCAN+rVV10", "starting_structure": "a calculated one from the Alexandria database"}, "values": {"static_permittivity": 28.0, "electronic_permittivity": 7.52, "ionic_permittivity": 20.5, "refractive_index": 2.74, "principal_refractive_indices": [2.132, 3.0, 3.003], "birefringence": 0.871, "reflectance_below_the_gap": 0.217, "electronic_polarisability_Å3_per_formula_unit": 22.7, "static_permittivity_tensor": [[6.2, 0, -5.75], [0, 39.5, 0], [-5.75, 0, 38.3]], "electronic_permittivity_tensor": [[4.68, 0, -0.76], [0, 9.0, 0], [-0.76, 0, 8.88]], "born_charges_e": [{"site": "Hf", "mean": 4.95, "tensor": [[2.02, 0, -0.82], [0, 6.47, 0], [-0.82, 0, 6.36]]}, {"site": "Zr", "mean": 5.25, "tensor": [[2.15, 0, -0.8], [0, 6.88, 0], [-0.79, 0, 6.72]]}, {"site": "S1", "mean": -2.56, "tensor": [[-1.04, 0, 0.41], [0, -3.4, 0], [0.4, 0, -3.25]]}, {"site": "S2", "mean": -2.54, "tensor": [[-1.05, 0, 0.4], [0, -3.28, 0], [0.41, 0, -3.29]]}], "infrared_active_frequencies_cm-1": [60, 94, 153, 158, 176, 207, 264, 310, 320], "permittivity_that_each_adds": [0.09, 0.0, 7.96, 10.2, 2.0, 0.01, 0.02, 0.07, 0.18], "other_optical_frequencies_cm-1": [248, 259, 259, 284, 328, 332], "highest_polar_longitudinal_frequency_cm-1": 342}, "ground_state": {"method": "r²SCAN+rVV10", "program": "dft", "energy_above_hull_meV_per_atom": 8, "magnetic_order": "none"}, "notes_on_the_results": {"notes": ["Light that passes straight through the layers has indices of 3.000 and 3.003, which differ by 0.003. The least direct gap is only 1.37 eV in r²SCAN+rVV10, whose gaps are usually too narrow, so the electronic permittivity and the figures that grow with it may be too large. In our tests r²SCAN's ε∞ was 7% above measurement in GaAs, but 29% in Cu₂O, whose band edge has d states.", "For a field straight across the layers the static permittivity is 5.20. Of the 20.5 that the ions add to the mean permittivity, 10.2 comes from the vibration at 158 cm⁻¹ (kinetic energy 65% S, 24% Zr and 11% Hf), 7.96 from that at 153 cm⁻¹ (63% S and 37% Hf) and 2.00 from that at 176 cm⁻¹ (54% Zr and 38% S). The polar vibrations' mean frequency, weighted by what each adds and taken over inverse squares, is 158 cm⁻¹.", "The lowest optical vibration's kinetic energy is 49% Zr, 38% Hf and 13% S, and the highest one's 100% S.", "The structure's symmetry forbids piezoelectricity."], "on_the_method": {"known_error": "In our tests against measurements, in r²SCAN, electronic permittivities over 5, in transition metals' compounds, were typically 16% too high (12 crystals), and static ones from 20 to 40 were 16% off (20, mostly measured at room temperature)."}}, "run_times": {"this_property": ["r²SCAN+rVV10 finite-difference Γ-point phonons with their ground state (6 atoms, 160 k-points): 32 s on 16 vCPUs (AMD EPYC).", "r²SCAN DFPT permittivity and Born charges with their ground state (6 atoms, 160 k-points, further k-points of its own for the field's response): 31 s on 16 vCPUs (AMD EPYC).", "Together these used 17 vCPU-minutes."]}}